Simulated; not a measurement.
{"formula": "NbTeBr3", "space_group": "P2/c", "property": "electric field gradients and quadrupole couplings", "method": {"name": "r²SCAN+rVV10", "program": "dft", "known_error": "In our tests on 74 crystals, 83 quadrupole couplings of various elements lay typically 10% from the measured ones, and within 25% four times in five, though small ones can be far off."}, "notes": ["The gradients are for atoms at rest. Vzz is the tensor's principal value of largest size. A coupling is the size of eQVzz/h, for the isotope's tabulated quadrupole moment Q (Stone, IAEA, INDC(NDS)-0833, 2021). A site's number counts its element's sites in the structure's order.", "Spin–orbit coupling is left out, which can move the gradients at and beside Te. In our tests it moved some heavy elements' by next to nothing, and Bi's in Bi₂Se₃ by over half."], "caution": "Some of these results are doubtful; see the notes after them.", "values": {"sites": {"Nb": {"Vzz_1e21_V_per_m2": -12.7, "asymmetry": 0.29, "isotope": "93Nb", "quadrupole_coupling_size_MHz": 98.0, "highest_NQR_line_MHz": 16.2}, "Te": {"Vzz_1e21_V_per_m2": 48.0, "asymmetry": 0.35}, "Br1": {"Vzz_1e21_V_per_m2": -23.0, "asymmetry": 0.73, "Vzz_axis": "at 86° to its shortest bond (to Nb)", "isotope": "79Br", "quadrupole_coupling_size_MHz": 172, "highest_NQR_line_MHz": 93.2}, "Br2": {"Vzz_1e21_V_per_m2": -23.0, "asymmetry": 0.68, "Vzz_axis": "at 87° to its shortest bond (to Nb)", "isotope": "79Br", "quadrupole_coupling_size_MHz": 172, "highest_NQR_line_MHz": 92.4}, "Br3": {"Vzz_1e21_V_per_m2": -20.2, "asymmetry": 0.89, "Vzz_axis": "at 89° to its shortest bond (to Nb)", "isotope": "79Br", "quadrupole_coupling_size_MHz": 150, "highest_NQR_line_MHz": 84.6}}}, "structure": {"cell": {"a": 6.655, "b": 7.164, "c": 12.602, "beta": 97.61}, "sites": [["Nb", "4g", 0.0687, 0.1476, 0.1475], ["Te", "4g", 0.1878, 0.434, 0.3044], ["Br", "4g", 0.1518, 0.1799, 0.5456], ["Br", "4g", 0.2539, 0.047, 0.8037], ["Br", "4g", 0.3613, 0.2847, 0.0615]], "relaxed_in": "r²SCAN+rVV10", "starting_structure": "a calculated one from the Materials Project"}, "ground_state": {"method": "r²SCAN+rVV10", "program": "dft", "energy_above_hull_meV_per_atom": 0, "magnetic_order": "none"}, "notes_on_the_results": {"notes": ["By Löwdin's projections, Br1's p orbital along the axis of Vzz holds 1.90 electrons, and the two across it 1.71 each on average; Br2's p orbital along the axis of Vzz holds 1.86 electrons, and the two across it 1.68 each on average; Br3's p orbital along the axis of Vzz holds 1.90 electrons, and the two across it 1.73 each on average. These counts move charge from anions to cations, so they compare only between sites with like neighbours, and to about 0.03 electron. In our tests an imbalance of under 0.2 electron followed the gradient poorly.", "Where the asymmetry is near 1, Vzz's sign and axis say little.", "The remaining notes are on the crystal's structure and ground state.", "At its size, the gap in r²SCAN+rVV10 is typically 20 to 40% too narrow, by our tests, and can be under half the real one."]}, "run_times": {"this_property": ["r²SCAN+rVV10 single point with electric field gradients (20 atoms, 72 k-points): 19 s on 16 vCPUs (AMD EPYC).", "r²SCAN+rVV10 single point (20 atoms, 72 k-points): 17 s on 16 vCPUs (AMD EPYC).", "Together these used 9.6 vCPU-minutes."]}}